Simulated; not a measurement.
{"formula": "Yb3Cu3(TeO3)4Cl6", "space_group": "P2/c", "property": "magnetic ground state among collinear orders", "method": {"name": "r²SCAN+rVV10", "program": "dft", "known_error": "On compounds of Ce, Yb and the actinides in our tests, it told rightly whether a magnet has a net moment or is an antiferromagnet in 29 of 41, and gave moments to 30 of 43 that have no magnetic order. Its competing phases and elements may have used any of our builds. Put on one zero, their energies agreed within 0.13 meV per atom in nine of ten, but about one magnetic run in fifty ended in another state."}, "notes": ["The moments are spins alone, and a site's is that within a sphere whose radius is about 0.4 of its atom's shortest bond.", "A label such as Yb1 counts that element's sites, in the structure's order.", "r²SCAN binds trivalent Yb too weakly, by about 0.6 eV for each Yb atom beyond its usual error, and divalent YbCl₂ by 0.4, in our tests against measurement. It also puts Yb's filled 4f levels too high, which narrows the gap of a compound of divalent Yb or closes it.", "r²SCAN+rVV10 can give a metal moments that are too large, or that the real one lacks, and can choose the wrong order."], "caution": "Some of these results are doubtful; see the notes after them.", "values": {"magnetic_order": "antiferromagnetic", "kind_of_order_is_decided_in_this_method": false, "net_moment_μB_per_formula_unit": 0.0, "site_moments_μB": {"Yb1": [0.88, -0.88], "Yb2": [0.9, -0.9], "Cu1": [0.25, -0.25], "Cu2": [0.59, -0.59], "Cl1": [0.08, -0.08], "Cl2": [0.07, -0.07], "O5": [0.08, -0.08], "O6": [0.05, -0.05]}, "list_of_orders": [{"order": "the ground state's order (spins opposed in all of the Cu2–Cu2 pairs at 6.54 Å, all of the Yb2–Yb2 pairs at 3.58 Å and none of the Yb1–Yb2 pairs at 3.73 Å)", "energy_meV_per_magnetic_atom": -0.4}, {"order": "spins opposed in none of the Cu2–Cu2 pairs at 6.54 Å, none of the Yb2–Yb2 pairs at 3.58 Å and half of the Yb1–Yb2 pairs at 3.73 Å", "energy_meV_per_magnetic_atom": -0.2}, {"order": "spins opposed in all of the Cu2–Cu2 pairs at 6.54 Å, none of the Yb2–Yb2 pairs at 3.58 Å and half of the Yb1–Yb2 pairs at 3.73 Å", "energy_meV_per_magnetic_atom": -0.1}, {"order": "parallel spins", "energy_meV_per_magnetic_atom": 0}]}, "structure": {"cell": {"a": 13.223, "b": 5.455, "c": 16.184, "beta": 127.71}, "sites": [["Yb", "2e", 0, 0.1881, 0.25], ["Yb", "4g", 0.0088, 0.2904, 0.5895], ["Cu", "2f", 0.5, 0.5235, 0.25], ["Cu", "4g", 0.25, 0.1416, 0.5136], ["Te", "4g", 0.2229, 0.1619, 0.1763], ["Te", "4g", 0.225, 0.3643, 0.8825], ["Cl", "4g", 0.37, 0.2017, 0.4583], ["Cl", "4g", 0.3868, 0.2054, 0.1137], ["Cl", "4g", 0.3709, 0.3176, 0.7764], ["O", "4g", 0.1082, 0.3999, 0.0786], ["O", "4g", 0.112, 0.509, 0.246], ["O", "4g", 0.1135, 0.0204, 0.2014], ["O", "4g", 0.1149, 0.115, 0.872], ["O", "4g", 0.1424, 0.4207, 0.4213], ["O", "4g", 0.1453, 0.0589, 0.5582]], "relaxed_in": "r²SCAN+rVV10", "starting_structure": "a calculated one from the Materials Project"}, "ground_state": {"method": "r²SCAN+rVV10", "program": "dft", "energy_above_hull_meV_per_atom": 0}, "notes_on_the_results": {"notes": ["By their coarse meshes of k-points, the list's energies can be several meV off.", "The crystal's relaxation moved far from the starting structure.", "The crystal's strongest bonds, judged by their lengths, formed layers before its relaxation, and now form a three-dimensional network.", "The magnetic order is undecided, since the lowest states are too close to rank with confidence. One of them has a net moment of 3.1 μB per formula unit, and the values are for another. Cu spins are parallel out to 6.35 Å, and opposed in all of the Cu2–Cu2 pairs at 6.54 Å and in none at 6.89 Å. Yb spins are opposed in all of the Yb2–Yb2 pairs at 3.58 Å and in none of the Yb1–Yb2 pairs at 3.73 Å. That leaves out the Cu atoms with smaller moments. The spins form (1 0 −1) layers 2.2 Å apart, three up and three down. The pairs of Cu spins that Cl bridges at over 140° are Cu–Cl–Cu at 4.82 Å (160°), all parallel.", "This is the lowest state found from 71 collinear starts. The list's distances and energies, per magnetic atom, are from rougher runs with fewer k-points, on the structure relaxed from parallel spins. With the full k-points, and relaxed only where that promised a gain, this state lies 0.4 meV per magnetic atom below parallel spins. Relaxing this order promised next to no gain, so its structure is the one to which the parallel start relaxed. The list leaves out further states, from 0.0 up. The atoms that count as magnetic here are all of the Yb and 2/3 of the Cu.", "The ground state's Fermi level lies about 0.1 eV below a gap of about 0.7 eV, with 6 holes between them for every 56 atoms.", "Its bands and formation energy have no values with spin–orbit coupling, since the further runs for that didn't find the crystal's magnetic state again.", "The sizes of their spin moments in μB with the coupling, and in brackets without it, are: Yb 0.82 (0.89), Cu 0.24 to 0.59 (0.25 to 0.59), net 0.00 (2.14) per formula unit.", "With an open 4f shell on Yb, the crystal may really have a gap: in our tests r²SCAN left none in NaYbS₂, to which HSE06 gave 2.2 eV."]}}